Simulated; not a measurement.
{"formula": "Ni20AlB14", "space_group": "Fm-3m", "property": "electric field gradients and quadrupole couplings", "method": {"name": "r²SCAN", "program": "our DFT code", "known_error": "In our tests on 74 crystals, 83 quadrupole couplings of various elements lay typically 10% from the measured ones, and within 25% four times in five, though small ones can be far off."}, "notes": ["The gradients are for atoms at rest. Vzz is the tensor's principal value of largest size. A coupling is the size of eQVzz/h, for the isotope's tabulated quadrupole moment Q (Stone, IAEA, INDC(NDS)-0833, 2021). A site's number counts its element's sites in the structure's order."], "caution": "Some of these results are doubtful; see the notes after them.", "structure": {"cell": {"a": 10.579}, "sites": [["Ni", "32f", 0.3784, 0.3784, 0.3784], ["Ni", "48h", 0, 0.1672, 0.1672], ["Al", "4a", 0, 0, 0], ["B", "24e", 0.2765, 0, 0], ["B", "32f", 0.1895, 0.1895, 0.1895]], "relaxed_in": "r²SCAN", "starting_structure": "a calculated one from the Materials Project"}, "values": {"sites": {"Ni1": {"Vzz_1e21_V_per_m2": 3.9, "asymmetry": 0.0, "isotope": "61Ni", "quadrupole_coupling_size_MHz": 15.3, "highest_NQR_line_MHz": 7.64}, "Ni2": {"Vzz_1e21_V_per_m2": 1.62, "asymmetry": 0.26, "isotope": "61Ni", "quadrupole_coupling_size_MHz": 6.36, "highest_NQR_line_MHz": 3.22}, "Al": {"Vzz_1e21_V_per_m2": 0.0}, "B1": {"Vzz_1e21_V_per_m2": 0.28, "asymmetry": 0.0, "Vzz_axis": "along ⟨100⟩", "isotope": "11B", "quadrupole_coupling_size_MHz": 0.278, "highest_NQR_line_MHz": 0.139}, "B2": {"Vzz_1e21_V_per_m2": -0.49, "asymmetry": 0.0, "Vzz_axis": "along ⟨111⟩", "isotope": "11B", "quadrupole_coupling_size_MHz": 0.478, "highest_NQR_line_MHz": 0.239}}}, "ground_state": {"method": "r²SCAN", "program": "our DFT code", "energy_above_hull_meV_per_atom": 32, "magnetic_order": "none"}, "notes_on_the_results": {"notes": ["By Löwdin's projections, B1's p orbital along the axis of Vzz holds 0.90 electrons, and the two across it 0.95 each on average; B2's p orbital along the axis of Vzz holds 0.93 electrons, and the two across it 0.91 each on average. These counts move charge from anions to cations, so they compare only between sites with like neighbours, and to about 0.03 electron. In our tests an imbalance of under 0.2 electron followed the gradient poorly.", "The gradient at Ni1 and Ni2 is less sure than the known error says. In our repeats of gradients over 0.3 × 10²¹ V/m² that passed our other checks, our DFT code's and VASP's sizes differed by over a quarter at 17 of 48 sites of Ni and 12 of 44 of Ir, against 4% of all others.", "At Ni1 and Ni2, a coarser mesh of k-points may change the gradient by up to a quarter, or by 0.04 × 10²¹ V/m² where it is small."]}, "run_times": {"this_property": ["Our DFT code, r²SCAN single point with electric field gradients (35 atoms, 7×7×7 k-mesh): 13 s on 16 vCPUs (AMD EPYC).", "Our DFT code, r²SCAN single point with electric field gradients (35 atoms, 6×6×6 k-mesh): 29 s on 4 vCPUs (AMD EPYC).", "Our DFT code, r²SCAN single point (35 atoms, 7×7×7 k-mesh): 21 s on 16 vCPUs (AMD EPYC).", "Together these used 11 vCPU-minutes."]}}